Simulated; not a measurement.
{"formula": "Ca7Ge2NbN9", "space_group": "P2_1/m", "property": "relaxed structure and formation energy", "method": {"name": "r²SCAN", "program": "dft", "known_error": "On compounds other than oxides and halides in our tests, it missed measured formation enthalpies by 0.06 eV per atom and volumes by 1.6% on average. Its competing phases and elements may have used any of our builds. Put on one zero, their energies agreed within 0.13 meV per atom in nine of ten, but about one magnetic run in fifty ended in another state."}, "notes": ["A learned potential took the relaxation's first steps, and DFT finished it. No distortion of lower symmetry was looked for, except any that an order of spins or orbitals brings, so the crystal may be unstable against one.", "The hull is built from a list of measured and predicted phases of these elements, in the same method. Most of those were relaxed by a learned potential and then loosely by DFT, which in a few left the potential's cell as it was.", "In our tests the cohesive energies of 22 transition metals missed by 0.4 eV per atom on average, and a compound carries its elements' errors in proportion.", "A label such as Ca1 counts that element's sites, in the structure's order.", "Our list of phases has no other structure of this formula, so none was compared.", "The gap in r²SCAN is typically 20 to 30% too narrow, by our tests."], "structure": {"cell": {"a": 6.064, "b": 10.076, "c": 9.06, "beta": 92.86}, "sites": [["Ca", "2e", 0.0869, 0.25, 0.2006], ["Ca", "4f", 0.0687, 0.5767, 0.1701], ["Ca", "4f", 0.2482, 0.0769, 0.5063], ["Ca", "4f", 0.4288, 0.5602, 0.835], ["Ge", "2e", 0.3202, 0.25, 0.945], ["Ge", "2e", 0.5445, 0.25, 0.7211], ["Nb", "2e", 0.7219, 0.25, 0.4355], ["N", "2e", 0.2301, 0.25, 0.7361], ["N", "2e", 0.4444, 0.25, 0.3316], ["N", "2e", 0.6371, 0.25, 0.9274], ["N", "4f", 0.117, 0.6011, 0.6575], ["N", "4f", 0.2275, 0.0926, 0.0246], ["N", "4f", 0.36, 0.6042, 0.3747]], "relaxed_in": "r²SCAN", "before_relaxation": {"source": "a guess, made by putting other elements into another crystal's structure, and relaxing or resizing it with learned potentials", "space_group": "P2_1/m", "cell": {"a": 6.067, "b": 10.067, "c": 9.074, "beta": 92.79}, "sites": [["Ca", "2e", 0.0861, 0.25, 0.2008], ["Ca", "4f", 0.0681, 0.5767, 0.1695], ["Ca", "4f", 0.248, 0.0764, 0.5055], ["Ca", "4f", 0.4311, 0.5573, 0.8315], ["Ge", "2e", 0.3217, 0.25, 0.9462], ["Ge", "2e", 0.5419, 0.25, 0.7213], ["Nb", "2e", 0.721, 0.25, 0.4357], ["N", "2e", 0.2282, 0.25, 0.7377], ["N", "2e", 0.4449, 0.25, 0.3311], ["N", "2e", 0.6373, 0.25, 0.9257], ["N", "4f", 0.1172, 0.6011, 0.6568], ["N", "4f", 0.2286, 0.0925, 0.0249], ["N", "4f", 0.3631, 0.6033, 0.3733]]}}, "values": {"formation_energy_eV_per_atom": -1.099, "energy_above_hull_meV_per_atom": 0, "cohesive_energy_eV_per_atom": 4.88, "band_gap_eV": 2.63, "gap_is_direct": false, "least_direct_gap_eV": 2.64, "density_g_per_cm3": 3.87, "volume_Å3_per_atom": 14.55, "magnetic_order": "none", "dimensions_of_bonding": 3, "is_polar": false, "nearest_neighbours_Å": {"Ge–N": 1.82, "Nb–N": 1.89, "Ca–N": 2.3}, "neighbours": {"Ca1": "5 N (2 at 2.36, 1 at 2.42 and 2 at 2.43 Å) [CaN₅ square pyramid]", "Ca2 and Ca3": "6 N at 2.30 to 2.72 Å [CaN₆ octahedron, uneven bonds, angles 72 to 108°]", "Ca4": "6 N at 2.41 to 2.92 Å [CaN₆ octahedron, uneven bonds, angles 71 to 109°; 2 more N at 3.45 to 3.46 Å]", "Ge1": "4 N (2 at 1.84 and 2 at 1.94 Å) and 1 Ge at 2.50 Å [GeN₄ tetrahedron, angles 99 to 119°]", "Ge2": "4 N (2 at 1.82 and 2 at 1.92 Å), 1 Ge at 2.50 Å and 1 Nb at 2.85 Å [GeN₄ tetrahedron, angles 100 to 112°]", "Nb": "5 N (1 at 1.89, 2 at 2.00 and 2 at 2.33 Å) and 1 Ge at 2.85 Å [NbN₅ square pyramid]", "N1 and N3": "2 Ge at 1.92 to 1.94 Å (81° apart) and 4 Ca at 2.68 to 2.92 Å", "N2 and N4": "1 Nb at 1.89 to 2.00 Å and 5 Ca at 2.36 to 2.67 Å", "N5": "1 Ge at 1.84 Å and 5 Ca at 2.39 to 2.65 Å", "N6": "1 Ge at 1.82 Å, 4 Ca at 2.30 to 2.87 Å and 1 Nb at 2.33 Å"}, "shortest_distances_of_other_pairs_Å": {"Ca–Ge": 2.77, "Ca–Nb": 3.15, "Ca–Ca": 3.3}, "lowest_mixture_of_other_formulas": [{"formula": "Ca5Ge2N6", "space_group": "C2/m", "share_of_atoms": 0.684, "formation_energy_eV_per_atom": -0.936, "structure_is_by_analogy": true}, {"formula": "Ca2NbN3", "space_group": "Cmc2_1", "share_of_atoms": 0.316, "formation_energy_eV_per_atom": -1.413, "structure_is_from": "our own calculations"}], "energy_above_that_mixture_meV_per_atom": -12}, "notes_on_the_results": {"notes": ["Through its 5 to 6 N, each Ca shares edges with 6 to 8 Ca, 1 to 2 Ge and 0 to 2 Nb, and corners with 5 to 8 Ca (Ca–N–Ca 99 to 173°), 0 to 3 Ge and 1 to 2 Nb. Through its 4 N, Ge1 shares edges with 5 Ca and 1 Ge, and corners with 8 Ca. Through its 4 N, Ge2 shares edges with 4 Ca, 1 Ge and 1 Nb, and corners with 8 Ca. Through its 5 N, Nb shares edges with 7 Ca and 1 Ge, and corners with 9 Ca.", "The formation energy is relative to fcc Ca, diamond Ge, bcc Nb and N₂ molecules.", "The relaxed crystal is itself among the listed phases, one built by analogy with a form of Ca₇NbSi₂N₉.", "No moments survive from a start with parallel spins.", "The band gap is indirect, from a point near k = (0.19, 0, 0.17) to Γ. At their nearest, the two edges' k-points lie 0.23 Å⁻¹ apart. The least direct gap lies at Γ. Here k is in the reciprocal axes of the conventional cell."]}, "run_times": {"relaxation_and_ground_state": ["The learned potential PET-MAD, first guess at the structure, which DFT may not use (38 atoms): 13 s on 4 vCPUs (AMD EPYC).", "r²SCAN single point, 2 runs (38 atoms): 16 s (20 k-points, spin-polarised) and 19 s (72 k-points) on 16 vCPUs (AMD EPYC).", "r²SCAN relaxation (38 atoms, 20 k-points, 7 steps): 21 s on 16 vCPUs (AMD EPYC).", "r²SCAN single point with band energies, 3 runs (38 atoms, 20 k-points): from 11 s (bands at 10 k-points) to 33 s (bands at 75 k-points) on 16 vCPUs (AMD EPYC), summing to 60 s.", "Together these used 32 vCPU-minutes."]}}